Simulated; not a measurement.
{"formula": "Al2Si2O7", "space_group": "C2/c", "property": "point defect", "of": {"defect": "Si on Al's site"}, "method": {"name": "r²SCAN supercell at one k-point, searched from several starting structures in PBEsol, relaxed in VASP, given its energies by single points in our DFT code, corrected for its size, and set against HSE06's band edges", "program": "VASP 6.6.1 for the supercells' structures, with our DFT code for their energies, our DFT code for the band edges and the permittivity, and pydefect 0.10.1 for the correction", "known_error": "This sort of defect wasn't checked systematically, but donors' levels deeper than 0.1 eV were 0.4 eV from measured ones on average, and anion vacancies' 0.6 eV; formation energies were 0.5 eV off for Schottky and Frenkel pairs, nearly all in halides, and a like calculation of neutral oxygen vacancies was 0.8 eV off. All those tests but the oxygen vacancies' had VASP's energies for the supercells, and not our DFT code's. The cells weren't relaxed again in our DFT code, which would usually change the energies only slightly. A capture's relaxation and emission peak are more sensitive to that."}, "notes": ["Charges from +1 to −3 were calculated, in a supercell of 88 atoms whose images lie 9.5 Å apart. There, at one mean-value k-point, away from Γ, VASP relaxed 20 defect structures with PBEsol, and then, with r²SCAN, the best at each charge that the defect held. A relaxation stops, often at its first step in the second functional, once it is predicted to gain under 4 meV more in the first or 8 meV in the second, and that gain is counted. One that runs out of steps may have up to 50 meV left. The size correction (after Kumagai and Oba) uses a static permittivity of 5.7 to 7.1 by axis.", "The remaining notes are on the crystal's structure and ground state.", "The gap in r²SCAN is typically 20 to 30% too narrow, by our tests."], "caution": "Some of these results are doubtful; see the notes after them.", "values": {"host_band_gap_eV": 7.19, "stable_charges": [1, 0, -1, -2, -3], "transition_levels": [{"charges": "+1/0", "above_valence_band_eV": 6.29, "below_conduction_band_eV": 0.9}, {"charges": "0/-1", "above_valence_band_eV": 6.39, "below_conduction_band_eV": 0.8}, {"charges": "-1/-2", "above_valence_band_eV": 6.41, "below_conduction_band_eV": 0.78}, {"charges": "-2/-3", "above_valence_band_eV": 6.96, "below_conduction_band_eV": 0.22}], "formation_energy_with_fermi_level_at_valence_band_top_eV": {"+1": -3.01, "0": 3.28, "-1": 9.66, "-2": 16.07, "-3": 23.04}, "formation_energy_with_fermi_level_in_mid_gap_eV": 0.58, "growth_for_these_energies": {"favours_the_defect": "most", "chemical_potentials_from_elements_at_0_K_eV": {"Si": 0.0, "Al": -1.5}, "in_equilibrium_with": ["the phases into which the crystal would decompose, in its place", "elemental Si", "solid SiO₂ from the Materials Project", "solid Al₂SiO₅ from the Materials Project"]}, "opposite_growth": {"chemical_potentials_from_elements_at_0_K_eV": {"Si": -6.86, "Al": -6.64}, "in_equilibrium_with": ["the phases into which the crystal would decompose, in its place", "O₂ gas at 1000 K and 1 bar", "solid SiO₂ from the Materials Project", "solid Al₂SiO₅ from the Materials Project"], "adds_to_formation_energy_eV": 1.72}, "unpaired_electrons": {"+1": 0, "0": 1, "-1": 0, "-2": 1, "-3": 0}, "capture_of_a_carrier": {"charge_before": 0, "captures": "hole", "zero_phonon_line_eV": 6.29, "relaxation_energy_eV": 2.46, "mean_phonon_energy_meV": 75, "huang_rhys_factor": 32.8, "classical_barrier_to_nonradiative_capture_eV": 1.49, "emission_peak_if_radiative_eV": 3.83, "emission_width_at_300_K_eV": 1.07}}, "structure": {"cell": {"a": 6.91, "b": 7.656, "c": 9.4, "beta": 111.5}, "sites": [["Al", "8f", 0.1753, 0.0743, 0.4782], ["Si", "8f", 0.2386, 0.2533, 0.7953], ["O", "4e", 0, 0.6817, 0.25], ["O", "8f", 0.1078, 0.0901, 0.1055], ["O", "8f", 0.2144, 0.4209, 0.106], ["O", "8f", 0.2192, 0.2685, 0.366]], "relaxed_in": "r²SCAN", "starting_structure": "a calculated one from the Materials Project"}, "ground_state": {"method": "r²SCAN", "program": "our DFT code", "energy_above_hull_meV_per_atom": 8, "magnetic_order": "none"}, "notes_on_the_results": {"notes": ["Aligned by the mean electrostatic potential, HSE06's valence-band top lies 0.89 eV below r²SCAN's, and its conduction-band bottom 0.22 eV above r²SCAN's, whose gap is 6.07 eV with the supercell's settings. Unless it is said below, a deep level stays put while those edges move, so its depth changes by that edge's shift.", "The formation energies and levels are from single points in our DFT code with r²SCAN, at the same k-point, on the structures that VASP relaxed: the perfect cell's and the defect's at charges of +1, 0, −1, −2 and −3. The elements' energies are our DFT code's too, as the chemical potentials are. The structures, the spins, the orbitals that decide which states count and the relaxation that follows a capture are VASP's. So are r²SCAN's own gap and band edges above, and the energy by which the perfect crystal traps a carrier, which therefore compares only roughly with the energies here.", "At a charge of +1, it has 5 O at 1.64 to 1.82 Å, where Al had 5 O at 1.74 to 1.91 Å. At a charge of 0, with one unpaired electron and 52% of the atoms' spin on one Si, it has 5 O at 1.69 to 1.92 Å, where Al had 5 O at 1.74 to 1.91 Å. At a charge of −1, it has 4 O at 1.77 to 2.02 Å, where Al had 5 O at 1.74 to 1.91 Å (of which 1 O is now 2.76 Å away), and one O atom has moved 1.4 Å away from the defect's site. At a charge of −2, with one unpaired electron and 46% of the atoms' spin on one Si, it has 2 O at 1.60 to 1.91 Å, where Al had 5 O at 1.74 to 1.91 Å (of which 3 O are now 2.50 to 2.80 Å away), and lies 1.1 Å off the site, and one O atom has moved 1.7 Å off its site. At a charge of −3, it has 1 O at 1.64 Å, where Al had 5 O at 1.74 to 1.91 Å (of which 4 O are now 2.30 to 3.19 Å away), and lies 1.4 Å off the site, and one O atom has moved 1.8 Å away from the defect's site.", "These energies put the crystal 8 meV per atom above its competing phases of other formulas, which is within the functional's error, so it is taken as level with them, which narrows the chemical potentials' range or fixes them.", "At a charge of 0 the defect can capture a hole from the valence-band top, which frees 6.29 eV. The atoms then move, by 3.2 amu^½ Å in mass-weighted distance, and give 2.46 eV to phonons, so the emission peaks at 3.83 eV. Of that relaxation, 0.42 eV is the correction for the cell's size, mostly for the ions' polarisation beyond it. The motion and its forces are only those within the cell. By the forces that set off that motion, the phonons' mean energy is 75 meV, and so the Huang–Rhys factor is 33. That makes the band 1.01 eV wide at half its height in the cold, and 1.07 eV at 300 K. The two states' parabolas cross 1.5 eV up, which is the classical barrier to capture without light. Any error in HSE06's gap passes into these energies. Stiff modes rule the phonons' mean energy, so the Huang–Rhys factor is a lower bound. The hole is taken from its band's edge, though by this method it first traps itself in this crystal, by 0.95 eV, which would lower the zero-phonon line by as much. In our tests in GaN, this method's emission peaks were 0.15 to 0.9 eV too low.", "That near the conduction-band bottom, and at so high a charge, (−2/−3) may not lie in the gap at all, given the error of the correction for the cell's size.", "O₂ is taken as no richer than at 1000 K and 1 bar, and all else is at 0 K. With the Fermi level less than 3.01 eV above the valence-band top its energy is below zero, so it would form until it had pushed the Fermi level back.", "The size correction reaches 2.4 eV, so the energy at a charge of −3 is less sure. The charges 0 and −1 are stable by 0.05 eV at most, which is within this method's error, so they may not all be stable. Only the nearest neighbours are listed, so longer bonds may be left out. HSE06 often makes so wide a gap too narrow, by a few tenths of an eV or, in the widest, by over 2 eV, so levels may lie further from one edge or both than is given, and one just inside the true gap may be missed. The edges' error also passes into the formation energies of charged states, and of those with a shallow or localised carrier."]}, "run_times": {"this_property": ["Our DFT code, r²SCAN single point, 7 runs: from 8 s (22 atoms, 45 k-points) to 48 s (88 atoms, 1 k-point, spin-polarised, charged cell) on 4 vCPUs, summing to 2.9 min.", "Our DFT code, HSE06 single point (22 atoms, 30 k-points): 32 s on 16 vCPUs (AMD EPYC).", "Our DFT code, r²SCAN single point with band energies (22 atoms, 108 k-points, bands at 4 k-points): 6 s on 16 vCPUs (AMD EPYC).", "Our DFT code, r²SCAN DFPT Γ-point phonons, permittivity and Born charges with their ground state (22 atoms, 45 k-points, further k-points of its own for the field's response): 4 s on one H100 GPU.", "pydefect, finite-size charge corrections, 24 runs: 2 to 3 s each on 4 vCPUs (AMD EPYC), summing to 53 s.", "Its runs, timed or not, include those on the perfect crystal, and any on an element, but not those behind its hull of competing phases."]}}